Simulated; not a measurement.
{"formula": "Dy2CuB8O16", "space_group": "P2_1/c", "property": "magnetic ground state among collinear orders", "method": {"name": "r²SCAN", "program": "our DFT code", "known_error": "On insulators without a U in our tests, it told rightly whether a magnet has a net moment or is an antiferromagnet in 124 of 135, missed measured ordered moments by 0.4 μB on average, and gave an order to 9 of 22 that really have none. Its competing phases and elements may have used any of our builds. Put on one zero, their energies agreed within 0.13 meV per atom in nine of ten, but about one magnetic run in fifty ended in another state."}, "notes": ["The moments are spins alone, and a site's is that within a sphere whose radius is about 0.4 of its atom's shortest bond.", "A label such as O2 counts that element's sites, in the structure's order.", "Dy is calculated as trivalent, with its 4f electrons held in the core, so their moment and levels are left out. Its PAW file is pslibrary's, regenerated with an added f projector that was set by agreement with VASP."], "caution": "Some of these results are doubtful; see the notes after them.", "structure": {"cell": {"a": 10.203, "b": 8.424, "c": 6.149, "beta": 90.28}, "sites": [["Dy", "4e", 0.3179, 0.0057, 0.0042], ["Cu", "2a", 0, 0, 0], ["B", "4e", 0.1187, 0.1915, 0.3835], ["B", "4e", 0.126, 0.6938, 0.1208], ["B", "4e", 0.3061, 0.0031, 0.505], ["B", "4e", 0.5, 0.6825, 0.8855], ["O", "4e", 0.0039, 0.6252, 0.1494], ["O", "4e", 0.1366, 0.156, 0.9383], ["O", "4e", 0.1416, 0.6537, 0.5652], ["O", "4e", 0.2254, 0.0922, 0.3508], ["O", "4e", 0.2339, 0.5962, 0.157], ["O", "4e", 0.3794, 0.1098, 0.6526], ["O", "4e", 0.3894, 0.5887, 0.8563], ["O", "4e", 0.4938, 0.6628, 0.4365]], "relaxed_in": "r²SCAN", "starting_structure": "a measured one from the Crystallography Open Database"}, "values": {"magnetic_order_without_4f_moments": "ferromagnetic", "kind_of_order_is_decided_in_this_method": false, "net_moment_without_4f_moments_μB_per_formula_unit": 1.0, "magnetisation_without_4f_moments_T": 0.044, "site_moments_without_4f_moments_μB": {"Cu": 0.71, "O2": 0.05, "O3": 0.05}}, "ground_state": {"method": "r²SCAN", "program": "our DFT code", "energy_above_hull_meV_per_atom": 23}, "notes_on_the_results": {"notes": ["The magnetic order is undecided, since the lowest states are too close to rank with confidence. One of them has opposed spins and no net moment, and the values are for another.", "This is the lowest state found from nine collinear starts. The gap depends on the order: in r²SCAN and on the same k-points, another state, with opposed spins and no net moment, has a gap that is 0.08 eV wider.", "Without a U, the gap in r²SCAN of a compound with moments on an open d shell can be several times too narrow."]}}